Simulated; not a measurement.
{"formula": "SrAu2(SO4)4", "space_group": "Fddd", "property": "infrared spectrum", "method": {"name": "r²SCAN, from the harmonic vibrations at Γ and the Born charges", "program": "dft", "known_error": "In our tests of r²SCAN on 200 measured infrared and Raman lines of 41 crystals, half of the frequencies were within 1.6% and nine in ten within 7%, soft ones worst, but no intensity was compared with a measurement."}, "notes": ["By symmetry, the optical modes are 15Ag + 16B1g + 16B2g + 16B3g, seen in Raman spectra alone; 18B1u + 18B2u + 18B3u, seen in infrared spectra alone; and 18Au, seen in neither.", "Only a few kinds of bond are examined in naming a mode's motion, so it may also stretch others.", "The lines are at their harmonic, transverse frequencies. Stability away from Γ wasn't calculated. Intensities are areas, averaged over directions and for a mole of the formula as it's written. A relative one has the largest as 100, and is null where symmetry forbids the line. Brackets give the direction of the field that is absorbed. Only the main shares of the kinetic energy are given.", "The values leave out spin–orbit coupling.", "The remaining notes are on the crystal's structure and ground state.", "In our tests on compounds of Rh, Ir, Pd, Pt or Au with oxygen or a halogen, the gap in r²SCAN was typically 30 to 50% narrower than HSE06's, which may itself be too wide."], "caution": "Some of these results are doubtful; see the notes after them.", "values": {"infrared_active_lines": 54, "strongest_line_cm-1": 866, "its_intensity_km_per_mol": 4395, "total_intensity_km_per_mol": 14666, "highest_polar_longitudinal_frequency_cm-1": 1357, "lines": [{"frequency_cm-1": 22, "symmetry": "B2g", "relative_intensity": null, "raman_active": true, "kinetic_energy": "O 72%, S 23%", "motion": "shifts SO₄ groups"}, {"frequency_cm-1": 27, "symmetry": "B3u (∥ a)", "relative_intensity": 0, "raman_active": false, "kinetic_energy": "Au 49%, O 35%, S 16%"}, {"frequency_cm-1": 33, "symmetry": "B2u (∥ b)", "relative_intensity": 0, "raman_active": false, "kinetic_energy": "Au 51%, O 32%, S 15%"}, {"frequency_cm-1": 40, "symmetry": "B1g", "relative_intensity": null, "raman_active": true, "kinetic_energy": "O 74%, S 22%", "motion": "shifts SO₄ groups"}, {"frequency_cm-1": 46, "symmetry": "Au", "relative_intensity": null, "raman_active": false, "kinetic_energy": "Au 73%, O 21%"}, {"frequency_cm-1": 62, "symmetry": "B3g", "relative_intensity": null, "raman_active": true, "kinetic_energy": "O 68%, S 27%", "motion": "shifts SO₄ groups"}, {"frequency_cm-1": 65, "symmetry": "B1u (∥ c)", "relative_intensity": 0, "raman_active": false, "kinetic_energy": "Au 52%, O 40%"}, {"frequency_cm-1": 66, "symmetry": "Ag", "relative_intensity": null, "raman_active": true, "kinetic_energy": "O 72%, S 28%", "motion": "shifts SO₄ groups"}, {"frequency_cm-1": 67, "symmetry": "B1g", "relative_intensity": null, "raman_active": true, "kinetic_energy": "O 82%, S 18%"}, {"frequency_cm-1": 70, "symmetry": "B2u (∥ b)", "relative_intensity": 0, "raman_active": false, "kinetic_energy": "Au 53%, O 34%"}, {"frequency_cm-1": 71, "symmetry": "B3u (∥ a)", "relative_intensity": 0, "raman_active": false, "kinetic_energy": "Au 77%, O 22%"}, {"frequency_cm-1": 71, "symmetry": "Au", "relative_intensity": null, "raman_active": false, "kinetic_energy": "Au 53%, O 38%"}, {"frequency_cm-1": 80, "symmetry": "B2u (∥ b)", "relative_intensity": 0, "raman_active": false, "kinetic_energy": "O 45%, Au 31%"}, {"frequency_cm-1": 91, "symmetry": "B1u (∥ c)", "relative_intensity": 0, "raman_active": false, "kinetic_energy": "O 34%, Au 34%, Sr 24%"}, {"frequency_cm-1": 100, "symmetry": "B3g", "relative_intensity": null, "raman_active": true, "kinetic_energy": "Sr 79%, O 18%"}, {"frequency_cm-1": 101, "symmetry": "Ag", "relative_intensity": null, "raman_active": true, "kinetic_energy": "O 90%", "motion": "turns SO₄ groups"}, {"frequency_cm-1": 103, "symmetry": "B1u (∥ c)", "relative_intensity": 0, "raman_active": false, "kinetic_energy": "Au 62%, O 30%"}, {"frequency_cm-1": 104, "symmetry": "B2g", "relative_intensity": null, "raman_active": true, "kinetic_energy": "O 89%", "motion": "turns SO₄ groups"}, {"frequency_cm-1": 105, "symmetry": "Au", "relative_intensity": null, "raman_active": false, "kinetic_energy": "Au 62%, O 29%"}, {"frequency_cm-1": 108, "symmetry": "B3u (∥ a)", "relative_intensity": 2, "raman_active": false, "kinetic_energy": "Sr 55%, O 29%"}, {"frequency_cm-1": 112, "symmetry": "B2g", "relative_intensity": null, "raman_active": true, "kinetic_energy": "O 59%, Sr 23%, S 19%", "motion": "shifts SO₄ groups"}, {"frequency_cm-1": 116, "symmetry": "B3g", "relative_intensity": null, "raman_active": true, "kinetic_energy": "O 83%, S 16%"}, {"frequency_cm-1": 125, "symmetry": "B3g", "relative_intensity": null, "raman_active": true, "kinetic_energy": "O 77%"}, {"frequency_cm-1": 127, "symmetry": "B3u (∥ a)", "relative_intensity": 2, "raman_active": false, "kinetic_energy": "O 41%, Sr 34%"}, {"frequency_cm-1": 135, "symmetry": "B1g", "relative_intensity": null, "raman_active": true, "kinetic_energy": "Sr 47%, O 40%"}, {"frequency_cm-1": 138, "symmetry": "B2u (∥ b)", "relative_intensity": 1, "raman_active": false, "kinetic_energy": "O 81%", "motion": "turns SO₄ groups"}, {"frequency_cm-1": 147, "symmetry": "B3u (∥ a)", "relative_intensity": 0, "raman_active": false, "kinetic_energy": "O 89%", "motion": "turns SO₄ groups"}, {"frequency_cm-1": 150, "symmetry": "Ag", "relative_intensity": null, "raman_active": true, "kinetic_energy": "O 88%", "motion": "turns SO₄ groups"}, {"frequency_cm-1": 150, "symmetry": "B1g", "relative_intensity": null, "raman_active": true, "kinetic_energy": "O 83%", "motion": "turns SO₄ groups"}, {"frequency_cm-1": 150, "symmetry": "Au", "relative_intensity": null, "raman_active": false, "kinetic_energy": "O 67%, S 17%, Au 16%"}, {"frequency_cm-1": 151, "symmetry": "B1u (∥ c)", "relative_intensity": 2, "raman_active": false, "kinetic_energy": "O 46%, Sr 41%"}, {"frequency_cm-1": 155, "symmetry": "B2g", "relative_intensity": null, "raman_active": true, "kinetic_energy": "Sr 69%, O 26%"}, {"frequency_cm-1": 157, "symmetry": "B2u (∥ b)", "relative_intensity": 2, "raman_active": false, "kinetic_energy": "Sr 66%, O 25%"}, {"frequency_cm-1": 167, "symmetry": "Au", "relative_intensity": null, "raman_active": false, "kinetic_energy": "O 81%, S 15%"}, {"frequency_cm-1": 169, "symmetry": "B1u (∥ c)", "relative_intensity": 0, "raman_active": false, "kinetic_energy": "O 67%, Sr 19%"}, {"frequency_cm-1": 177, "symmetry": "Ag", "relative_intensity": null, "raman_active": true, "kinetic_energy": "O 84%, S 16%"}, {"frequency_cm-1": 181, "symmetry": "B1u (∥ c)", "relative_intensity": 0, "raman_active": false, "kinetic_energy": "O 49%, Au 38%"}, {"frequency_cm-1": 184, "symmetry": "Au", "relative_intensity": null, "raman_active": false, "kinetic_energy": "O 55%, Au 34%"}, {"frequency_cm-1": 187, "symmetry": "B1g", "relative_intensity": null, "raman_active": true, "kinetic_energy": "O 55%, Sr 36%"}, {"frequency_cm-1": 192, "symmetry": "B3u (∥ a)", "relative_intensity": 2, "raman_active": false, "kinetic_energy": "O 58%, Au 34%"}, {"frequency_cm-1": 195, "symmetry": "B2u (∥ b)", "relative_intensity": 0, "raman_active": false, "kinetic_energy": "O 60%, Au 30%"}, {"frequency_cm-1": 198, "symmetry": "B3g", "relative_intensity": null, "raman_active": true, "kinetic_energy": "O 89%", "motion": "turns SO₄ groups"}, {"frequency_cm-1": 201, "symmetry": "B2g", "relative_intensity": null, "raman_active": true, "kinetic_energy": "O 88%", "motion": "turns SO₄ groups"}, {"frequency_cm-1": 235, "symmetry": "B3u (∥ a)", "relative_intensity": 0, "raman_active": false, "kinetic_energy": "O 78%", "motion": "turns SO₄ groups"}, {"frequency_cm-1": 238, "symmetry": "B2u (∥ b)", "relative_intensity": 0, "raman_active": false, "kinetic_energy": "O 76%, Au 15%", "motion": "turns SO₄ groups"}, {"frequency_cm-1": 257, "symmetry": "B1u (∥ c)", "relative_intensity": 0, "raman_active": false, "kinetic_energy": "O 87%", "motion": "turns SO₄ groups"}, {"frequency_cm-1": 258, "symmetry": "B3g", "relative_intensity": null, "raman_active": true, "kinetic_energy": "O 88%"}, {"frequency_cm-1": 258, "symmetry": "Au", "relative_intensity": null, "raman_active": false, "kinetic_energy": "O 87%", "motion": "turns SO₄ groups"}, {"frequency_cm-1": 259, "symmetry": "B2g", "relative_intensity": null, "raman_active": true, "kinetic_energy": "O 89%"}, {"frequency_cm-1": 269, "symmetry": "B1g", "relative_intensity": null, "raman_active": true, "kinetic_energy": "O 89%"}, {"frequency_cm-1": 275, "symmetry": "Ag", "relative_intensity": null, "raman_active": true, "kinetic_energy": "O 89%"}, {"frequency_cm-1": 278, "symmetry": "B1u (∥ c)", "relative_intensity": 0, "raman_active": false, "kinetic_energy": "O 70%, Au 27%"}, {"frequency_cm-1": 281, "symmetry": "Au", "relative_intensity": null, "raman_active": false, "kinetic_energy": "O 71%, Au 25%"}, {"frequency_cm-1": 284, "symmetry": "B2u (∥ b)", "relative_intensity": 2, "raman_active": false, "kinetic_energy": "O 73%, Au 22%"}, {"frequency_cm-1": 284, "symmetry": "B3u (∥ a)", "relative_intensity": 1, "raman_active": false, "kinetic_energy": "O 72%, Au 22%"}, {"frequency_cm-1": 301, "symmetry": "B1g", "relative_intensity": null, "raman_active": true, "kinetic_energy": "O 76%, S 23%"}, {"frequency_cm-1": 303, "symmetry": "Ag", "relative_intensity": null, "raman_active": true, "kinetic_energy": "O 77%, S 23%"}, {"frequency_cm-1": 313, "symmetry": "B2g", "relative_intensity": null, "raman_active": true, "kinetic_energy": "O 76%, S 23%"}, {"frequency_cm-1": 313, "symmetry": "B3g", "relative_intensity": null, "raman_active": true, "kinetic_energy": "O 77%, S 22%"}, {"frequency_cm-1": 321, "symmetry": "B3u (∥ a)", "relative_intensity": 7, "raman_active": false, "kinetic_energy": "O 61%, Au 19%, S 19%"}, {"frequency_cm-1": 323, "symmetry": "B2u (∥ b)", "relative_intensity": 16, "raman_active": false, "kinetic_energy": "O 60%, S 20%, Au 19%"}, {"frequency_cm-1": 334, "symmetry": "B1u (∥ c)", "relative_intensity": 0, "raman_active": false, "kinetic_energy": "O 58%, Au 21%, S 20%"}, {"frequency_cm-1": 339, "symmetry": "Au", "relative_intensity": null, "raman_active": false, "kinetic_energy": "O 60%, S 20%, Au 20%"}, {"frequency_cm-1": 384, "symmetry": "B2g", "relative_intensity": null, "raman_active": true, "kinetic_energy": "O 99%", "motion": "bends SO₄ groups"}, {"frequency_cm-1": 385, "symmetry": "B3g", "relative_intensity": null, "raman_active": true, "kinetic_energy": "O 99%", "motion": "bends SO₄ groups"}, {"frequency_cm-1": 419, "symmetry": "B3u (∥ a)", "relative_intensity": 0, "raman_active": false, "kinetic_energy": "O 97%", "motion": "bends SO₄ groups"}, {"frequency_cm-1": 419, "symmetry": "B2u (∥ b)", "relative_intensity": 0, "raman_active": false, "kinetic_energy": "O 97%", "motion": "bends SO₄ groups"}, {"frequency_cm-1": 428, "symmetry": "B1u (∥ c)", "relative_intensity": 0, "raman_active": false, "kinetic_energy": "O 98%", "motion": "bends SO₄ groups"}, {"frequency_cm-1": 428, "symmetry": "B1g", "relative_intensity": null, "raman_active": true, "kinetic_energy": "O 100%", "motion": "bends SO₄ groups"}, {"frequency_cm-1": 429, "symmetry": "Au", "relative_intensity": null, "raman_active": false, "kinetic_energy": "O 99%", "motion": "bends SO₄ groups"}, {"frequency_cm-1": 429, "symmetry": "Ag", "relative_intensity": null, "raman_active": true, "kinetic_energy": "O 100%", "motion": "bends SO₄ groups"}, {"frequency_cm-1": 542, "symmetry": "B3g", "relative_intensity": null, "raman_active": true, "kinetic_energy": "O 97%", "motion": "bends SO₄ groups"}, {"frequency_cm-1": 545, "symmetry": "B2g", "relative_intensity": null, "raman_active": true, "kinetic_energy": "O 97%", "motion": "bends SO₄ groups"}, {"frequency_cm-1": 554, "symmetry": "B2u (∥ b)", "relative_intensity": 0, "raman_active": false, "kinetic_energy": "O 68%, S 32%", "motion": "bends SO₄ groups"}, {"frequency_cm-1": 555, "symmetry": "B3u (∥ a)", "relative_intensity": 6, "raman_active": false, "kinetic_energy": "O 68%, S 31%", "motion": "bends SO₄ groups"}, {"frequency_cm-1": 556, "symmetry": "B1g", "relative_intensity": null, "raman_active": true, "kinetic_energy": "O 98%", "motion": "bends SO₄ groups"}, {"frequency_cm-1": 556, "symmetry": "Ag", "relative_intensity": null, "raman_active": true, "kinetic_energy": "O 94%", "motion": "bends SO₄ groups"}, {"frequency_cm-1": 558, "symmetry": "B2g", "relative_intensity": null, "raman_active": true, "kinetic_energy": "O 74%, S 26%", "motion": "bends SO₄ groups"}, {"frequency_cm-1": 559, "symmetry": "B1g", "relative_intensity": null, "raman_active": true, "kinetic_energy": "O 71%, S 29%", "motion": "bends SO₄ groups"}, {"frequency_cm-1": 560, "symmetry": "B3g", "relative_intensity": null, "raman_active": true, "kinetic_energy": "O 74%, S 26%", "motion": "bends SO₄ groups"}, {"frequency_cm-1": 562, "symmetry": "Ag", "relative_intensity": null, "raman_active": true, "kinetic_energy": "O 74%, S 26%", "motion": "bends SO₄ groups"}, {"frequency_cm-1": 564, "symmetry": "B1u (∥ c)", "relative_intensity": 0, "raman_active": false, "kinetic_energy": "O 69%, S 30%", "motion": "bends SO₄ groups"}, {"frequency_cm-1": 567, "symmetry": "Au", "relative_intensity": null, "raman_active": false, "kinetic_energy": "O 69%, S 29%", "motion": "bends SO₄ groups"}, {"frequency_cm-1": 576, "symmetry": "B3u (∥ a)", "relative_intensity": 2, "raman_active": false, "kinetic_energy": "O 65%, S 34%", "motion": "bends SO₄ groups"}, {"frequency_cm-1": 577, "symmetry": "B3g", "relative_intensity": null, "raman_active": true, "kinetic_energy": "O 75%, S 25%", "motion": "bends SO₄ groups"}, {"frequency_cm-1": 577, "symmetry": "Ag", "relative_intensity": null, "raman_active": true, "kinetic_energy": "O 75%, S 25%", "motion": "bends SO₄ groups"}, {"frequency_cm-1": 578, "symmetry": "B2u (∥ b)", "relative_intensity": 9, "raman_active": false, "kinetic_energy": "O 65%, S 33%", "motion": "bends SO₄ groups"}, {"frequency_cm-1": 579, "symmetry": "B1g", "relative_intensity": null, "raman_active": true, "kinetic_energy": "O 74%, S 26%", "motion": "bends SO₄ groups"}, {"frequency_cm-1": 580, "symmetry": "B2g", "relative_intensity": null, "raman_active": true, "kinetic_energy": "O 76%, S 24%", "motion": "bends SO₄ groups"}, {"frequency_cm-1": 586, "symmetry": "B1u (∥ c)", "relative_intensity": 0, "raman_active": false, "kinetic_energy": "O 71%, S 28%", "motion": "bends SO₄ groups"}, {"frequency_cm-1": 587, "symmetry": "Au", "relative_intensity": null, "raman_active": false, "kinetic_energy": "O 74%, S 25%", "motion": "bends SO₄ groups"}, {"frequency_cm-1": 607, "symmetry": "B3u (∥ a)", "relative_intensity": 0, "raman_active": false, "kinetic_energy": "O 91%", "motion": "bends SO₄ groups"}, {"frequency_cm-1": 607, "symmetry": "B1u (∥ c)", "relative_intensity": 0, "raman_active": false, "kinetic_energy": "O 91%", "motion": "bends SO₄ groups"}, {"frequency_cm-1": 609, "symmetry": "B2u (∥ b)", "relative_intensity": 0, "raman_active": false, "kinetic_energy": "O 91%", "motion": "bends SO₄ groups"}, {"frequency_cm-1": 611, "symmetry": "Au", "relative_intensity": null, "raman_active": false, "kinetic_energy": "O 89%", "motion": "bends SO₄ groups"}, {"frequency_cm-1": 659, "symmetry": "B1g", "relative_intensity": null, "raman_active": true, "kinetic_energy": "O 79%, S 21%", "motion": "bends SO₄ groups"}, {"frequency_cm-1": 661, "symmetry": "Ag", "relative_intensity": null, "raman_active": true, "kinetic_energy": "O 80%, S 20%", "motion": "bends SO₄ groups"}, {"frequency_cm-1": 672, "symmetry": "B3g", "relative_intensity": null, "raman_active": true, "kinetic_energy": "O 81%, S 19%", "motion": "bends SO₄ groups"}, {"frequency_cm-1": 674, "symmetry": "B2g", "relative_intensity": null, "raman_active": true, "kinetic_energy": "O 82%, S 18%", "motion": "bends SO₄ groups"}, {"frequency_cm-1": 704, "symmetry": "B3u (∥ a)", "relative_intensity": 1, "raman_active": false, "kinetic_energy": "O 78%, S 19%", "motion": "bends SO₄ groups"}, {"frequency_cm-1": 706, "symmetry": "B2u (∥ b)", "relative_intensity": 3, "raman_active": false, "kinetic_energy": "O 79%, S 18%", "motion": "bends SO₄ groups"}, {"frequency_cm-1": 708, "symmetry": "B1u (∥ c)", "relative_intensity": 4, "raman_active": false, "kinetic_energy": "O 78%, S 18%", "motion": "bends SO₄ groups"}, {"frequency_cm-1": 716, "symmetry": "Au", "relative_intensity": null, "raman_active": false, "kinetic_energy": "O 80%, S 16%", "motion": "bends SO₄ groups"}, {"frequency_cm-1": 864, "symmetry": "B3u (∥ a)", "relative_intensity": 36, "raman_active": false, "kinetic_energy": "O 69%, S 31%", "motion": "stretches S–O antisymmetrically"}, {"frequency_cm-1": 866, "symmetry": "B2u (∥ b)", "relative_intensity": 100, "raman_active": false, "kinetic_energy": "O 69%, S 31%", "motion": "stretches S–O antisymmetrically"}, {"frequency_cm-1": 877, "symmetry": "B1u (∥ c)", "relative_intensity": 3, "raman_active": false, "kinetic_energy": "O 67%, S 33%", "motion": "stretches S–O antisymmetrically"}, {"frequency_cm-1": 888, "symmetry": "Au", "relative_intensity": null, "raman_active": false, "kinetic_energy": "O 64%, S 36%", "motion": "stretches S–O antisymmetrically"}, {"frequency_cm-1": 903, "symmetry": "B1u (∥ c)", "relative_intensity": 0, "raman_active": false, "kinetic_energy": "O 84%, S 16%", "motion": "stretches S–O"}, {"frequency_cm-1": 905, "symmetry": "Au", "relative_intensity": null, "raman_active": false, "kinetic_energy": "O 84%, S 16%", "motion": "stretches S–O"}, {"frequency_cm-1": 906, "symmetry": "B2u (∥ b)", "relative_intensity": 6, "raman_active": false, "kinetic_energy": "O 84%, S 15%", "motion": "stretches S–O"}, {"frequency_cm-1": 910, "symmetry": "B3u (∥ a)", "relative_intensity": 20, "raman_active": false, "kinetic_energy": "O 85%", "motion": "stretches S–O"}, {"frequency_cm-1": 919, "symmetry": "B3g", "relative_intensity": null, "raman_active": true, "kinetic_energy": "O 87%", "motion": "stretches S–O"}, {"frequency_cm-1": 921, "symmetry": "B1g", "relative_intensity": null, "raman_active": true, "kinetic_energy": "O 87%", "motion": "stretches S–O"}, {"frequency_cm-1": 922, "symmetry": "B2g", "relative_intensity": null, "raman_active": true, "kinetic_energy": "O 87%", "motion": "stretches S–O"}, {"frequency_cm-1": 923, "symmetry": "Ag", "relative_intensity": null, "raman_active": true, "kinetic_energy": "O 88%", "motion": "stretches S–O"}, {"frequency_cm-1": 939, "symmetry": "B1g", "relative_intensity": null, "raman_active": true, "kinetic_energy": "O 65%, S 35%", "motion": "stretches S–O antisymmetrically"}, {"frequency_cm-1": 945, "symmetry": "Ag", "relative_intensity": null, "raman_active": true, "kinetic_energy": "O 65%, S 35%", "motion": "stretches S–O antisymmetrically"}, {"frequency_cm-1": 990, "symmetry": "B3g", "relative_intensity": null, "raman_active": true, "kinetic_energy": "O 59%, S 41%", "motion": "stretches S–O antisymmetrically"}, {"frequency_cm-1": 1013, "symmetry": "B2g", "relative_intensity": null, "raman_active": true, "kinetic_energy": "O 58%, S 42%", "motion": "stretches S–O antisymmetrically"}, {"frequency_cm-1": 1152, "symmetry": "B1u (∥ c)", "relative_intensity": 0, "raman_active": false, "kinetic_energy": "O 75%, S 25%", "motion": "stretches S–O"}, {"frequency_cm-1": 1153, "symmetry": "B2u (∥ b)", "relative_intensity": 19, "raman_active": false, "kinetic_energy": "O 76%, S 24%", "motion": "stretches S–O"}, {"frequency_cm-1": 1157, "symmetry": "Au", "relative_intensity": null, "raman_active": false, "kinetic_energy": "O 75%, S 25%", "motion": "stretches S–O"}, {"frequency_cm-1": 1159, "symmetry": "B3u (∥ a)", "relative_intensity": 37, "raman_active": false, "kinetic_energy": "O 75%, S 25%", "motion": "stretches S–O"}, {"frequency_cm-1": 1167, "symmetry": "B3g", "relative_intensity": null, "raman_active": true, "kinetic_energy": "O 73%, S 27%", "motion": "stretches S–O antisymmetrically"}, {"frequency_cm-1": 1169, "symmetry": "B2g", "relative_intensity": null, "raman_active": true, "kinetic_energy": "O 73%, S 27%", "motion": "stretches S–O antisymmetrically"}, {"frequency_cm-1": 1195, "symmetry": "B1g", "relative_intensity": null, "raman_active": true, "kinetic_energy": "O 70%, S 30%", "motion": "stretches S–O antisymmetrically"}, {"frequency_cm-1": 1216, "symmetry": "Ag", "relative_intensity": null, "raman_active": true, "kinetic_energy": "O 70%, S 30%", "motion": "stretches S–O antisymmetrically"}, {"frequency_cm-1": 1300, "symmetry": "B1g", "relative_intensity": null, "raman_active": true, "kinetic_energy": "O 56%, S 44%", "motion": "stretches S–O antisymmetrically"}, {"frequency_cm-1": 1308, "symmetry": "Ag", "relative_intensity": null, "raman_active": true, "kinetic_energy": "O 56%, S 44%", "motion": "stretches S–O antisymmetrically"}, {"frequency_cm-1": 1309, "symmetry": "B2g", "relative_intensity": null, "raman_active": true, "kinetic_energy": "O 55%, S 45%", "motion": "stretches S–O antisymmetrically"}, {"frequency_cm-1": 1318, "symmetry": "B3u (∥ a)", "relative_intensity": 3, "raman_active": false, "kinetic_energy": "O 56%, S 44%", "motion": "stretches S–O antisymmetrically"}, {"frequency_cm-1": 1318, "symmetry": "B2u (∥ b)", "relative_intensity": 9, "raman_active": false, "kinetic_energy": "O 56%, S 44%", "motion": "stretches S–O antisymmetrically"}, {"frequency_cm-1": 1322, "symmetry": "B1u (∥ c)", "relative_intensity": 32, "raman_active": false, "kinetic_energy": "O 56%, S 44%", "motion": "stretches S–O antisymmetrically"}, {"frequency_cm-1": 1328, "symmetry": "B3g", "relative_intensity": null, "raman_active": true, "kinetic_energy": "O 55%, S 45%", "motion": "stretches S–O antisymmetrically"}, {"frequency_cm-1": 1376, "symmetry": "Au", "relative_intensity": null, "raman_active": false, "kinetic_energy": "O 56%, S 44%", "motion": "stretches S–O antisymmetrically"}]}, "structure": {"origin_choice": 2, "cell": {"a": 9.839, "b": 15.754, "c": 19.2}, "sites": [["Sr", "8a", 0.125, 0.125, 0.125], ["Au", "16d", 0.5, 0.5, 0.5], ["S", "32h", 0.0483, 0.3054, 0.9897], ["O", "32h", 0.0268, 0.3674, 0.7127], ["O", "32h", 0.0734, 0.0134, 0.2127], ["O", "32h", 0.0831, 0.0383, 0.6992], ["O", "32h", 0.1011, 0.3224, 0.3127]], "relaxed_in": "r²SCAN", "starting_structure": "a calculated one from the Materials Cloud three-dimensional crystals database, as copied in the data set Massive Atomic Diversity"}, "ground_state": {"method": "r²SCAN", "program": "dft", "energy_above_hull_meV_per_atom": 0, "magnetic_order": "none"}, "notes_on_the_results": {"notes": ["The Born charges, as means over directions and each element's atoms, are 3.30 for Sr, 2.19 for Au, 3.52 for S and −1.36 for O. A line's dipole needn't follow from the mean Born charges, since their principal values run from 0.61 to 3.88 for Au, from 1.86 to 5.02 for S and from −2.94 to −0.42 for O.", "The lowest vibration at Γ, at 22 cm⁻¹, is too near zero to tell whether the crystal would distort."]}, "run_times": {"this_property": ["r²SCAN DFPT Γ-point phonons, permittivity and Born charges with their ground state (46 atoms, 3×3×3 k-mesh, further k-points of its own for the field's response): 4.7 min on 16 vCPUs (AMD EPYC)."]}}